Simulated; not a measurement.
{"formula": "Mn(H2PO4)2·2H2O", "space_group": "P2_1/c", "property": "magnetic ordering temperature, exchange couplings and magnons", "method": {"name": "r²SCAN+U+rVV10 (U = 1.7 eV on Mn) fit to collinear orders' energies, with a classical Monte Carlo", "program": "The DFT code and UppASD 6.0.2", "known_error": "On oxides and fluorides with a U it was mostly too low, and came within a quarter of the measured ordering temperature for 7 of 9 in our first test but only 1 of 11 in a second, where it gave 0.1 to 2 times the measured one, and it was far too high for a ferromagnetic iodide."}, "notes": ["These values belong to the calculated collinear order, which may well not be the real one, and another order would have others.", "The couplings are from the energies of collinear orders, with the relaxed crystal held. 13 runs were made, in cells of up to 84 atoms. The k-meshes have 16 to 36 points.", "The model leaves out anisotropy, which can hold a collinear order against a small gain.", "The Curie–Weiss temperature is much rougher than an ordering temperature, and can have the wrong sign where couplings compete.", "A coupling's neighbours are the number of such pairs that an atom of its first site has, on average.", "With the same couplings, quantum spins S would have mean-field and Curie–Weiss temperatures (S + 1)/S times as large as these classical ones.", "With a U the couplings and magnons may still be too strong. Classical spins order too low, which can hide that in the temperature.", "The remaining notes are on the crystal's structure and ground state.", "In our tests on oxides of divalent Mn or Ni, the gap in r²SCAN with a U was mostly too narrow, by up to 1.8 eV.", "r²SCAN+U+rVV10 can choose the wrong magnetic order, or give one to a crystal that really has none."], "caution": "Some of these results are doubtful; see the notes after them.", "values": {"neel_temperature_K": null, "mean_field_temperature_K": null, "curie_weiss_temperature_K": -5.8, "model_keeps_the_order": false, "magnon_bandwidth_meV": null, "mean_spins_with_what_they_induce_μB": {"Mn": 5.0}, "chief_couplings": [{"pair": "Mn–Mn", "distance_Å": 5.26, "neighbours": 2, "spins": "parallel", "J_meV": -0.06}, {"pair": "Mn–Mn", "distance_Å": 6.69, "neighbours": 4, "spins": "opposed", "J_meV": -0.35}, {"pair": "Mn–Mn", "distance_Å": 6.83, "neighbours": 4, "spins": "opposed", "J_meV": 0.0}]}, "structure": {"cell": {"a": 5.261, "b": 10.183, "c": 8.67, "beta": 124.43}, "sites": [["Mn", "2a", 0, 0, 0], ["H", "4e", 0.1205, 0.2235, 0.5096], ["H", "4e", 0.4485, 0.609, 0.0945], ["H", "4e", 0.3962, 0.0458, 0.7194], ["H", "4e", 0.3849, 0.5772, 0.3223], ["P", "4e", 0.0959, 0.7157, 0.8383], ["O", "4e", 0.0232, 0.169, 0.8571], ["O", "4e", 0.1394, 0.17, 0.614], ["O", "4e", 0.1371, 0.6368, 0.3637], ["O", "4e", 0.4076, 0.6424, 0.9741], ["O", "4e", 0.4917, 0.0363, 0.2198]], "relaxed_in": "r²SCAN+U+rVV10 (U = 1.7 eV on Mn)", "starting_structure": "a measured one from the Crystallography Open Database"}, "ground_state": {"method": "r²SCAN+U+rVV10", "program": "dft", "energy_above_hull_meV_per_atom": 0, "magnetic_order": "antiferromagnetic"}, "notes_on_the_results": {"notes": ["They are fitted to E = −Σ J e·e over pairs of unit vectors, so a positive J favours parallel spins. There are 5 couplings, out to 8.7 Å, which take in those of longer bonds. Of the couplings, 2 are too small to tell from none, and taken as none. The fit misses the energies by 0.00 meV per spin, where those energies span 1.5 meV per spin. One of the orders lies 0.12 meV per spin below the calculated order.", "All of one atom's couplings add up to: Mn +1.29 meV. In such a sum each counts as positive where it favours this order. In the model, parallel spins lie 1.4 meV per spin above this order, with the structure held.", "Cooled in UppASD, the model ends in another collinear order, 0.12 meV per spin below this order. That gain is 16.1% of the cooled state's energy. In that state the Mn–Mn pairs at 5.26 Å that are parallel in this order have a mean cosine of −1.00, and the Mn–Mn pairs at 6.83 Å that are opposed in this order have a mean cosine of +1.00.", "In a classical Monte Carlo (UppASD) the cooled state orders at 3.8 K, against 5.9 K in mean field. Since that state isn't the collinear order that was calculated, neither of its temperatures is given as a value."]}, "run_times": {"this_property": ["r²SCAN+U+rVV10 single point, 13 runs (spin-polarised): from 12 s (42 atoms, 36 k-points) to 29 s (84 atoms, 16 k-points) on 16 vCPUs (AMD EPYC), summing to 4.7 min.", "UppASD, classical Heisenberg Monte Carlo temperature scan with the model's ground state (2 spins and 10 couplings per cell, supercells of some thousands of spins): 19 s on 16 vCPUs (Intel Xeon).", "Together these used 81 vCPU-minutes."]}}